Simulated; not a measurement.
{"formula": "Pr2Co3Ge5", "space_group": "Ibam", "property": "electric field gradients and quadrupole couplings", "method": {"name": "r²SCAN", "program": "our DFT code", "known_error": "In our tests on 74 crystals, none a known magnet or with a U, 83 quadrupole couplings lay typically 10% from the measured ones, but small ones can be far off, and in four salts with nearly degenerate d orbitals Fe's Mössbauer splittings were mostly 1.6 to 3 times too large."}, "notes": ["The gradients are for atoms at rest. Vzz is the tensor's principal value of largest size. A coupling is the size of eQVzz/h, for the isotope's tabulated quadrupole moment Q (Stone, IAEA, INDC(NDS)-0833, 2021). A site's number counts its element's sites in the structure's order.", "The gradients are those of the magnetic state, whose order, uneven filling of the orbitals or slight distortion can give a site a gradient or an asymmetry that the structure's symmetry forbids. Where it makes a site's atoms differ, the largest is given. An NQR line leaves out the hyperfine field of that order, which would split it.", "In our tests on five metals of lanthanides with 4f in the core, each relaxed in both codes, our DFT code's and VASP's gradients at atoms other than the lanthanide and Pt differed by up to a quarter, and small ones and their asymmetries by more.", "Any hyperfine field from the 4f moments of Pr is left out.", "The remaining notes are on the crystal's structure and ground state.", "Pr is calculated as trivalent, with its 4f electrons held in the core, so their moment and levels are left out. Its PAW file is pslibrary's, regenerated with an added f projector that was set by agreement with VASP.", "r²SCAN puts the magnetic metals Cr, Fe and Co too low in energy beside many of their compounds, so one that has been made can seem unstable, most of all where that element is among its competing phases.", "r²SCAN can give a metal moments that are too large, or that the real one lacks, and can choose the wrong order."], "caution": "Some of these results are doubtful; see the notes after them.", "values": {"sites": {"Pr": {"Vzz_1e21_V_per_m2": null}, "Co1": {"Vzz_1e21_V_per_m2": 5.99, "asymmetry": 0.7, "Vzz_axis": "along b", "isotope": "59Co", "quadrupole_coupling_size_MHz": 60.9, "highest_NQR_line_MHz": 12.4}, "Co2": {"Vzz_1e21_V_per_m2": -2.26, "asymmetry": 0.55, "Vzz_axis": "along a (towards a neighbouring Ge)", "isotope": "59Co", "quadrupole_coupling_size_MHz": 23.0, "highest_NQR_line_MHz": 4.77}, "Ge1": {"Vzz_1e21_V_per_m2": 5.59, "asymmetry": 0.35, "isotope": "73Ge", "quadrupole_coupling_size_MHz": 26.5, "highest_NQR_line_MHz": 4.37}, "Ge2": {"Vzz_1e21_V_per_m2": -11.0, "asymmetry": 0.58, "isotope": "73Ge", "quadrupole_coupling_size_MHz": 52.1, "highest_NQR_line_MHz": 8.45}, "Ge3": {"Vzz_1e21_V_per_m2": -11.2, "asymmetry": 0.42, "isotope": "73Ge", "quadrupole_coupling_size_MHz": 52.9, "highest_NQR_line_MHz": 8.69}}}, "structure": {"cell": {"a": 9.754, "b": 11.865, "c": 5.92}, "sites": [["Pr", "8j", 0.2394, 0.3676, 0], ["Co", "4a", 0, 0, 0.25], ["Co", "8j", 0.1079, 0.6353, 0], ["Ge", "4b", 0.5, 0, 0.25], ["Ge", "8g", 0, 0.2377, 0.25], ["Ge", "8j", 0.1557, 0.0998, 0]], "relaxed_in": "r²SCAN", "starting_structure": "a calculated one from the Materials Project"}, "ground_state": {"method": "r²SCAN", "program": "our DFT code", "energy_above_hull_meV_per_atom": 11, "magnetic_order_without_4f_moments": "ferromagnetic", "kind_of_order_is_decided_in_this_method": false}, "notes_on_the_results": {"notes": ["In 10²¹ V/m², Vzz comes out as +1.02 (asymmetry 0.89) at Pr. That isn't given as a value, since the 4f electrons are frozen as a round shell, which leaves out their own gradient.", "By Löwdin's projections, Co1's d orbitals hold 7.91 electrons, and dxy + dx²−y² − (dxz + dyz)/2 − dz² is +0.14, with z along the axis of Vzz; Co2's d orbitals hold 8.02 electrons, and dxy + dx²−y² − (dxz + dyz)/2 − dz² is −0.09, with z along the axis of Vzz. These counts move charge from anions to cations, so they compare only between sites with like neighbours, and to about 0.03 electron. A positive imbalance makes Vzz more positive, but uneven p orbitals, which aren't counted, often outweigh it.", "At Ge1, Ge2 and Ge3, a coarser mesh of k-points may change the gradient by up to a quarter, or by 0.04 × 10²¹ V/m² where it is small.", "Where the asymmetry is near 1, Vzz's sign and axis say little.", "The remaining notes are on the crystal's structure and ground state.", "The crystal's relaxation began in space group C2/c with 20 atoms in the primitive cell, and ended within 0.03 Å of the higher symmetry of space group Ibam.", "The magnetic order is undecided, since the lowest states are too close to rank with confidence."]}, "run_times": {"this_property": ["Our DFT code, r²SCAN single point with electric field gradients, 2 runs (20 atoms, spin-polarised): 1.9 min (288 k-points) and 4.5 min (576 k-points) on 16 vCPUs (Intel Xeon).", "Our DFT code, r²SCAN single point (20 atoms, 320 k-points, spin-polarised): 2.6 min on 16 vCPUs (Intel Xeon).", "Together these used 2.4 vCPU-hours."]}}